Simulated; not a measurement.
{"material": "amorphous Zn₆₀Ga₁₅Sn₁₄In₁₁ oxide", "family": "amorphous oxide semiconductors", "design": {"base": "Zn", "second": "Sn", "second_percent": 14, "third": "Ga", "third_percent": 15, "fourth": "In", "fourth_percent": 11}, "nominal_atomic_percent": {"Ga": 6.61, "In": 4.85, "O": 55.95, "Sn": 6.17, "Zn": 26.43}, "method": "One cell of this glass, which learned potentials quenched from the melt and DFT then relaxed. One cell's values scatter about the glass's. Springs kept the hot anions from pairing. So fast a quench leaves more disorder than a real glass has, and the composition may really crystallise or unmix. VASP then calculated the cells in r²SCAN+rVV10 at one k-point, without spin. A cell counts as relaxed if no force is over 0.15 eV/Å. A learned potential proposes how the ions follow a strain or a field, and directions in which it slides are pinned. That can leave one cell's modulus a fifth too high. The moduli are Voigt's averages, an upper bound. Neighbours are counted within 1.32 times the cation's usual distance to its three nearest anions, and their means are over the cations. The mean bond length averages each kind of bond's median. The formation energy is from the elements' crystals and molecules, whose runs had their own cutoff and k-meshes, with no correction. The electrons' responses are plain r²SCAN's. ε∞ is from our DFT code, by perturbation theory on a 3×3×3 mesh, with the cells as VASP had relaxed them. The ions' part of κ is VASP's, with Born charges from a finite field at one k-point. The spectrum is VASP's, of independent electrons on a 3×3×3 mesh, with the empty bands raised by HSE06's shift. Tauc's line is fitted where α is 30,000 to 200,000 per cm, and no gap is given where it ends well below the cells' lowest transitions. The index is at 633 nm, from our DFT code's ε∞, with that spectrum's dispersion.", "check_against_measurements": {"summary": "Against measurements on dense films and bulk glasses of oxides and oxynitrides, this method's mean error, and its root-mean-square error in a change, were: density 1% low and 5% (45 cases); Young's modulus 18% low and 21% (29 cases); index 1% high and 3% (34 cases); dielectric constant κ 3% low and 37% (76 cases); Tauc gap 13% low and 23% (31 cases, and 1 with no value). Over amorphous materials of all sorts, they were 1% high and 2% for 50 bond lengths, and 1% high and 13% for 53 coordination numbers. No formation energy or thermal conductivity was compared. Those cases had ε∞ from VASP's finite field at one k-point, so the index and κ with our DFT code's ε∞ haven't been compared with measurements.", "properties": {"density": {"bar": "met", "least_change_taken_as_resolved": "12%"}, "Young's modulus": {"bar": "missed, with an error in a change of 21% (23% among films), against a bar of 11% and 64% for predicting no change", "least_change_taken_as_resolved": "26%"}, "refractive index": {"bar": "missed, with an error in a change of 4.1% among films, against a bar of 3.5% and 19% for predicting no change", "least_change_taken_as_resolved": "7%"}, "dielectric constant κ": {"bar": "missed, with an error in a change of 37% (45% among films), against a bar of 15% and 90% for predicting no change", "least_change_taken_as_resolved": "57%"}, "mean bond length": {"bar": "missed, with an error in a change of 2.7% among films, against a bar of 2% and 22% for predicting no change", "least_change_taken_as_resolved": "4%"}, "mean coordination number": {"bar": "missed, with an error in a change of 13% (15% among films), against a bar of 10% and 69% for predicting no change", "least_change_taken_as_resolved": "17%"}}}, "atoms_in_the_cell": {"Ga": 7, "In": 5, "O": 56, "Sn": 6, "Zn": 26}, "density_g_per_cm3": 5.838, "youngs_modulus_gpa": 112.001, "mean_coordination": 4.818, "mean_bond_length_angstrom": 2.027, "formation_energy_ev_per_atom": -1.703, "static_dielectric_constant": 12.728, "refractive_index": 2.076, "bulk_modulus_gpa": 116.072, "shear_modulus_gpa": 41.817, "electronic_dielectric_constant": 4.096, "hse06_gap_between_levels_at_gamma_ev": 2.45, "failures": [], "structure_from_the_learned_potential": {"cubic_cell_side_angstrom": 10.765, "positions_angstrom": {"Ga": [[3.673, 2.292, 10.64], [5.853, 5.824, 6.745], [6.766, 9.046, 2.353], [4.241, 8.235, 0.547], [7.166, 1.372, 3.489], [1.896, 0.023, 4.83], [2.244, 8.086, 8.634]], "In": [[10.308, 2.332, 3.665], [10.136, 8.083, 2.034], [10.703, 7.712, 5.846], [2.648, 8.25, 3.2], [4.841, 1.155, 5.981]], "O": [[1.531, 1.91, 4.168], [7.041, 5.229, 7.99], [5.612, 10.001, 6.23], [8.645, 0.141, 6.13], [7.613, 4.304, 0.01], [6.624, 10.223, 8.772], [3.415, 9.58, 1.599], [6.209, 5.444, 4.964], [6.019, 8.614, 0.703], [3.698, 7.044, 4.716], [9.746, 5.511, 8.524], [8.939, 0.781, 3.316], [0.248, 9.672, 0.848], [3.186, 1.733, 1.723], [1.157, 7.092, 2.351], [3.013, 9.664, 8.048], [3.061, 4.05, 5.059], [4.185, 4.337, 0.051], [9.514, 6.404, 0.905], [8.947, 0.071, 10.227], [6.71, 7.566, 6.655], [3.73, 7.544, 9.677], [0.817, 5.943, 4.975], [0.48, 9.841, 5.626], [8.418, 9.237, 1.614], [6.712, 5.719, 1.873], [4.429, 1.781, 4.078], [1.323, 4.373, 7.096], [9.311, 8.594, 7.321], [7.137, 2.983, 2.573], [2.503, 1.109, 6.369], [4.13, 5.632, 7.38], [9.057, 6.218, 5.989], [4.727, 4.186, 2.753], [2.758, 0.492, 10.375], [6.282, 7.97, 3.747], [4.623, 1.213, 8.058], [3.521, 9.875, 4.416], [10.39, 3.286, 10.014], [6.222, 10.739, 2.839], [1.844, 4.195, 2.125], [6.77, 2.098, 5.211], [5.532, 2.085, 0.011], [7.911, 7.639, 9.624], [0.221, 1.532, 1.616], [1.265, 10.077, 3.174], [1.759, 7.317, 7.013], [0.415, 0.531, 8.55], [9.403, 8.19, 4.099], [2.607, 2.733, 9.147], [3.877, 6.932, 1.842], [10.038, 4.108, 2.644], [0.615, 8.086, 9.413], [8.035, 2.278, 8.339], [9.956, 2.933, 5.665], [1.763, 5.516, 10.09]], "Sn": [[8.341, 6.84, 7.858], [2.471, 0.832, 8.399], [3.098, 3.084, 3.285], [5.944, 3.856, 1.054], [1.752, 0.141, 1.36], [2.606, 5.785, 6.001]], "Zn": [[10.705, 6.379, 10.072], [9.449, 0.214, 1.362], [8.394, 4.101, 9.035], [4.322, 0.203, 2.848], [4.937, 8.573, 5.176], [7.695, 7.055, 4.814], [1.687, 2.85, 5.997], [9.644, 1.652, 9.386], [6.391, 1.437, 9.099], [9.45, 10.069, 4.527], [0.613, 5.432, 3.157], [0.375, 3.389, 0.986], [1.106, 4.018, 8.988], [7.508, 9.428, 10.283], [10.269, 4.753, 6.359], [6.099, 3.71, 4.212], [5.221, 6.233, 3.211], [3.667, 5.487, 9.277], [4.893, 9.836, 8.145], [8.556, 4.774, 1.714], [10.213, 10.428, 7.172], [8.357, 2.067, 6.423], [10.444, 9.652, 9.736], [7.467, 6.57, 0.305], [7.416, 9.633, 7.001], [2.744, 5.57, 1.039]]}}, "structure_relaxed_by_dft": {"cubic_cell_side_angstrom": 10.752, "positions_angstrom": {"Ga": [[3.67, 2.291, 10.631], [5.841, 5.83, 6.744], [6.762, 9.03, 2.349], [4.239, 8.223, 0.536], [7.156, 1.373, 3.489], [1.896, 0.018, 4.824], [2.233, 8.063, 8.621]], "In": [[10.306, 2.318, 3.655], [10.132, 8.077, 2.023], [10.696, 7.701, 5.827], [2.646, 8.228, 3.199], [4.834, 1.172, 5.981]], "O": [[1.533, 1.9, 4.159], [7.028, 5.238, 7.999], [5.596, 10.006, 6.226], [8.635, 0.146, 6.115], [7.602, 4.315, 0.019], [6.614, 10.21, 8.767], [3.403, 9.563, 1.591], [6.217, 5.452, 4.961], [6.021, 8.595, 0.693], [3.703, 7.024, 4.715], [9.737, 5.501, 8.503], [8.932, 0.779, 3.311], [0.249, 9.657, 0.837], [3.171, 1.729, 1.719], [1.168, 7.084, 2.323], [3.002, 9.648, 8.043], [3.063, 4.029, 5.059], [4.18, 4.333, 0.052], [9.505, 6.384, 0.925], [8.927, 0.085, 10.219], [6.7, 7.572, 6.66], [3.731, 7.521, 9.655], [0.829, 5.951, 4.945], [0.481, 9.818, 5.62], [8.417, 9.225, 1.609], [6.7, 5.723, 1.889], [4.414, 1.753, 4.072], [1.318, 4.373, 7.081], [9.308, 8.586, 7.304], [7.146, 2.988, 2.567], [2.494, 1.104, 6.366], [4.116, 5.608, 7.371], [9.05, 6.211, 5.977], [4.726, 4.173, 2.756], [2.761, 0.482, 10.36], [6.272, 7.967, 3.752], [4.617, 1.237, 8.052], [3.513, 9.84, 4.405], [10.368, 3.298, 10.002], [6.216, 10.729, 2.821], [1.846, 4.187, 2.122], [6.756, 2.111, 5.212], [5.536, 2.078, 0.027], [7.94, 7.632, 9.622], [0.224, 1.538, 1.603], [1.251, 10.064, 3.163], [1.755, 7.3, 6.995], [0.411, 0.53, 8.541], [9.397, 8.172, 4.083], [2.587, 2.735, 9.144], [3.877, 6.924, 1.842], [10.027, 4.093, 2.65], [0.596, 8.07, 9.394], [8.026, 2.281, 8.328], [9.971, 2.917, 5.661], [1.758, 5.513, 10.08]], "Sn": [[8.335, 6.84, 7.848], [2.468, 0.831, 8.392], [3.096, 3.074, 3.285], [5.935, 3.859, 1.057], [1.744, 0.142, 1.351], [2.6, 5.766, 5.985]], "Zn": [[10.676, 6.364, 10.069], [9.434, 0.226, 1.364], [8.382, 4.099, 9.034], [4.316, 0.187, 2.831], [4.938, 8.569, 5.173], [7.697, 7.043, 4.788], [1.662, 2.837, 5.992], [9.638, 1.656, 9.377], [6.388, 1.434, 9.099], [9.442, 10.056, 4.516], [0.609, 5.427, 3.134], [0.381, 3.399, 0.977], [1.094, 4.024, 8.969], [7.502, 9.414, 10.276], [10.249, 4.743, 6.354], [6.109, 3.723, 4.211], [5.204, 6.225, 3.22], [3.664, 5.464, 9.263], [4.881, 9.821, 8.143], [8.531, 4.759, 1.752], [10.203, 10.416, 7.16], [8.352, 2.072, 6.419], [10.423, 9.647, 9.722], [7.469, 6.561, 0.313], [7.404, 9.632, 6.991], [2.725, 5.579, 1.04]]}}, "run_times": ["r²SCAN response to a field in our DFT code, 4 runs (98 to 102 atoms): 25 to 34 s each on one H100."]}